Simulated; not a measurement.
{"formula": "LiSbS2", "space_group": "C2/c", "property": "phonon spectrum", "method": {"name": "harmonic phonons by finite displacements in r²SCAN", "program": "The DFT code for the forces and phonopy 4.13 for the dynamical matrices, with our own scripts for the force constants, their interpolation and the sums", "known_error": "In our tests of r²SCAN on insulators without moments, the highest optical frequency at Γ, without any longitudinal shift, was typically 1.3% from the measured one (91 crystals) and the entropy at 298 K 1.2% (62), with nine in ten within about 6 and 4%, but one soft polar mode was 30% too low. Those tests had phonopy's usual interpolation, and not this one, which hasn't been tested against measurement. It's least sure for the softest sound waves, which it can make too stiff or too soft, and so for the displacements, above all in layers, chains or molecules."}, "notes": ["The force constants are from frozen waves at 6 distinct wavevectors, on a superlattice that is at least 11 Å across. One further wave was calculated apart, and the interpolation doesn't use it.", "The LO–TO splitting is from Born charges and ε∞ found by perturbation theory with r²SCAN.", "The optical frequencies at Γ are without the shift of the longitudinal modes.", "The sums over the modes are given whether or not the crystal survives to each temperature, and leave out anharmonicity and thermal expansion.", "An instability between the calculated wavevectors could be missed, as could a weak one to a uniform strain.", "The Debye temperature is that of a Debye spectrum with the same mean frequency, and can lie far from the usual one, which rests on the sound waves.", "Wavevectors q are in the reciprocal axes of the conventional cell. After ≡ comes the shortest equivalent one.", "The values leave out spin–orbit coupling.", "The remaining notes are on the crystal's structure and ground state.", "A real form can lie above another if it is made at high pressure or temperature. DFT can also misrank two forms, as r²SCAN puts rutile above anatase, and hcp Co above bcc."], "caution": "The crystal's structure or ground state is in some doubt; see the notes after the results.", "structure": {"cell": {"a": 7.962, "b": 7.979, "c": 6.721, "beta": 126.03}, "sites": [["Li", "4e", 0, 0.1262, 0.25], ["Sb", "4e", 0, 0.6441, 0.25], ["S", "8f", 0.2288, 0.1531, 0.7422]], "relaxed_in": "r²SCAN", "starting_structure": "a calculated one from the Materials Project"}, "values": {"has_imaginary_modes": false, "highest_frequency_cm-1": 343, "optical_frequencies_at_gamma_cm-1": [56, 59, 78, 79, 95, 104, 115, 127, 147, 149, 156, 163, 197, 206, 209, 223, 224, 266, 267, 287, 299], "highest_longitudinal_frequency_at_gamma_cm-1": 337, "frequencies_at_zone_boundary_cm-1": {"q = (1/2, 1/2, 0)": [20, 51, 52, 56, 76, 92, 103, 108, 116, 124, 144, 153, 161, 165, 195, 199, 218, 227, 239, 239, 278, 288, 326, 343], "q = (1, 0, 0) ≡ (0, 1, 0)": [22, 46, 50, 72, 80, 91, 104, 108, 110, 130, 142, 171, 175, 186, 190, 211, 231, 236, 238, 240, 313, 319, 334, 341], "q = (1/2, 1/2, 1/2)": [38, 46, 52, 53, 62, 82, 88, 114, 120, 126, 148, 155, 171, 172, 182, 193, 211, 220, 236, 262, 281, 287, 328, 333], "q = (1, 0, 1/2)": [46, 46, 59, 59, 88, 88, 110, 110, 130, 130, 158, 158, 176, 176, 190, 190, 231, 231, 257, 257, 318, 318, 335, 335], "q = (0, 0, 1/2)": [49, 49, 53, 53, 79, 79, 90, 90, 122, 122, 135, 135, 150, 150, 175, 175, 201, 201, 259, 259, 272, 272, 293, 293]}, "dispersion_cm-1": {"(ζ, 0, 0)": {"ζ = 0": [0, 0, 0, 59, 74, 79, 95, 104, 115, 122, 127, 147, 156, 163, 197, 206, 206, 209, 223, 224, 266, 287, 299, 328], "ζ = 1/4*": [21, 27, 45, 67, 76, 87, 92, 100, 120, 122, 131, 152, 160, 162, 185, 205, 214, 221, 221, 224, 277, 291, 301, 329], "ζ = 1/2*": [28, 44, 55, 70, 78, 87, 106, 107, 125, 127, 139, 145, 162, 173, 203, 207, 214, 221, 231, 231, 300, 303, 306, 332], "ζ = 3/4*": [27, 49, 56, 75, 87, 90, 104, 108, 123, 126, 137, 167, 169, 183, 205, 209, 221, 223, 238, 240, 308, 315, 325, 337], "ζ = 1": [22, 46, 50, 72, 80, 91, 104, 108, 110, 130, 142, 171, 175, 186, 190, 211, 231, 236, 238, 240, 313, 319, 334, 341]}, "(0, ζ, 0)": {"ζ = 0": [0, 0, 0, 56, 59, 78, 79, 95, 104, 127, 147, 149, 156, 159, 163, 197, 209, 213, 223, 224, 266, 267, 287, 337], "ζ = 1/4*": [19, 21, 35, 54, 63, 84, 86, 100, 109, 129, 148, 149, 156, 164, 168, 197, 216, 216, 225, 226, 273, 274, 293, 338], "ζ = 1/2*": [32, 37, 60, 63, 66, 86, 100, 101, 118, 130, 142, 158, 169, 172, 184, 194, 223, 226, 230, 230, 290, 293, 309, 340], "ζ = 3/4*": [28, 45, 53, 73, 83, 85, 101, 105, 117, 130, 141, 168, 176, 182, 190, 203, 229, 234, 235, 237, 306, 312, 326, 341], "ζ = 1": [22, 46, 50, 72, 80, 91, 104, 108, 110, 130, 142, 171, 175, 186, 190, 211, 231, 236, 238, 240, 313, 319, 334, 341]}, "(0, 0, ζ)": {"ζ = 0": [0, 0, 0, 59, 66, 79, 95, 104, 115, 127, 135, 147, 156, 163, 192, 197, 206, 223, 224, 265, 266, 287, 299, 328], "ζ = 1/8*": [15, 20, 37, 59, 67, 79, 95, 105, 116, 127, 135, 146, 155, 162, 184, 189, 215, 219, 222, 265, 266, 287, 298, 324], "ζ = 1/4*": [27, 36, 58, 59, 70, 81, 93, 107, 118, 127, 134, 141, 155, 155, 177, 182, 207, 209, 234, 265, 266, 287, 298, 312], "ζ = 3/8*": [38, 47, 57, 57, 74, 86, 87, 99, 119, 124, 134, 137, 147, 156, 175, 178, 198, 206, 246, 265, 267, 284, 295, 296], "ζ = 1/2": [49, 49, 53, 53, 79, 79, 90, 90, 122, 122, 135, 135, 150, 150, 175, 175, 201, 201, 259, 259, 272, 272, 293, 293]}}, "density_of_states": {"bin_width_cm-1": 20, "percent_of_modes": [0, 3, 10, 6, 8, 9, 7, 7, 8, 6, 7, 6, 5, 2, 5, 4, 5, 0]}, "mean_frequency_cm-1": 166, "mean_frequency_by_element_cm-1": {"Li": 172, "Sb": 110, "S": 191}, "debye_temperature_of_the_mean_frequency_K": 318, "widest_gap_cm-1": 0, "zero_point_energy_meV_per_atom": 30.8, "vibrational_free_energy_meV_per_atom": {"50 K": 30, "100 K": 25, "200 K": 4, "298 K": -28, "600 K": -168, "1000 K": -414}, "vibrational_entropy_J_per_K_mol_atoms": {"50 K": 5.0, "100 K": 13.3, "200 K": 26.5, "298 K": 35.6, "600 K": 52.4, "1000 K": 65.0}, "isochoric_heat_capacity_J_per_K_mol_atoms": {"50 K": 8.2, "100 K": 15.9, "200 K": 21.7, "298 K": 23.4, "600 K": 24.5, "1000 K": 24.8}, "isochoric_specific_heat_at_298_K_J_per_g_K": 0.485, "mean_on_site_force_constant_N_per_m": {"Li": 13, "Sb": 136, "S": 84}, "rms_displacement_along_one_axis_at_298_K_Å": {"Li": 0.246, "Sb": 0.124, "S": 0.147}, "rms_displacement_along_one_axis_at_0_K_Å": {"Li": 0.128, "Sb": 0.044, "S": 0.063}, "rms_displacement_by_axis_at_298_K_Å": {"Li": {"a": 0.283, "b": 0.268, "c": 0.208}, "Sb": {"a": 0.117, "b": 0.115, "c": 0.136}, "S": {"a": 0.159, "b": 0.165, "c": 0.131}}}, "ground_state": {"method": "r²SCAN", "program": "dft", "energy_above_hull_meV_per_atom": 15, "magnetic_order": "none"}, "notes_on_the_results": {"notes": ["For the interpolation, each force constant, apart from the dipoles' part, which is summed by Ewald's method, is shared among its pair's periodic images, with weights that fall as the seventh power of their distance, and the shares are then adjusted to meet Born and Huang's conditions of rotational invariance and zero stress. That leaves the modes at the superlattice's own wavevectors as they were calculated.", "Calculated apart, the lowest mode is 33 cm⁻¹ at q = (2/5, 0, 0), where the interpolation gives 28.", "The zone's boundary is listed only where a wave doubles the cell. The softest mode there has 72% of its kinetic energy on S and 23% on Sb. S moves furthest.", "The spectrum has no gap wider than 6 cm⁻¹.", "The dispersion's lines are in the reciprocal axes of the conventional cell, and run from Γ up to the wave that doubles the primitive cell. A point with * is interpolated, which is least sure for the lowest branches, and can make a real mode imaginary, or an imaginary one real. At ζ = 0 the longitudinal modes have their shift for that direction.", "The remaining notes are on the crystal's structure and ground state.", "The crystal lies 15 meV per atom above another structure of this formula, one from our own calculations in space group Pnma.", "Without spin–orbit coupling, a narrow gap in r²SCAN of a compound of Sb, Te, Hg or Tl can be too wide as well as too narrow."]}, "run_times": {"this_property": ["r²SCAN single point (8 atoms, 288 k-points): 20 s on 4 vCPUs (AMD EPYC).", "r²SCAN single point, 64 runs: from 6 s (8 atoms, 288 k-points) to 41 s (40 atoms, 60 k-points) on 16 vCPUs, summing to 18 min.", "r²SCAN DFPT permittivity and Born charges with their ground state (8 atoms, 245 k-points, further k-points of its own for the field's response): 43 s on 16 vCPUs (AMD EPYC).", "phonopy, phonon spectrum and thermal properties from given force constants (8 atoms): 2 s on 4 vCPUs (Intel Xeon).", "phonopy, phonon spectrum and thermal properties from given force constants (8 atoms): 8 s on 1 vCPU (Intel Xeon).", "phonopy, phonon density of states from given force constants (8 atoms): 3 s on 1 vCPU (Intel Xeon).", "phonopy, phonon dispersion from given force constants (8 atoms): 1 s on 1 vCPU (Intel Xeon).", "Together these used 4.9 vCPU-hours."]}}